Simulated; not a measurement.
{"formula": "Gd5V2O12", "space_group": "C2", "property": "surface energy and band edges", "of": {"face": "(1 1 0)", "terminations": ["GdO2, with 2 O at 0.48 Å beneath it as cut", "2 O, with V at 0.88 Å beneath it as cut"]}, "method": {"name": "r²SCAN+U (U = 1 eV on V) on a slab", "program": "dft"}, "notes": ["The cut breaks 12.4 Gd–O (2.32 to 2.36 Å) and 4.1 V–O (2.10 Å) bonds per nm², for the two new faces together.", "The slab's two sides differ, so its energy and stress are their means, and any pair of numbers is in the order of the terminations.", "With a U, the d or f electrons at a face may have several states, and no other was sought.", "The slab is bare and stoichiometric. A learned potential (PET-OMat, with Tb for Gd) chose its cut.", "The remaining notes are on the crystal's structure and ground state.", "In our tests on oxides, the gap in r²SCAN with a U missed measured ones by 0.5 eV on average, and was about as often too wide as too narrow.", "r²SCAN+U can choose the wrong magnetic order, or give one to a crystal that really has none."], "caution": "Some of these results are doubtful; see the notes after them.", "structure": {"cell": {"a": 12.257, "b": 5.861, "c": 7.372, "beta": 107.47}, "sites": [["Gd", "2a", 0, 0, 0], ["Gd", "4c", 0.1906, 0.5014, 0.3321], ["Gd", "4c", 0.1925, 0.5026, 0.8575], ["V", "2b", 0, 0.2664, 0.5], ["V", "2b", 0, 0.793, 0.5], ["O", "4c", 0.0003, 0.5059, 0.3245], ["O", "4c", 0.0011, 0.9885, 0.6803], ["O", "4c", 0.1535, 0.251, 0.0773], ["O", "4c", 0.1544, 0.7509, 0.078], ["O", "4c", 0.1563, 0.7408, 0.577], ["O", "4c", 0.1563, 0.2549, 0.5768]], "relaxed_in": "r²SCAN+U (U = 1 eV on V)", "starting_structure": "a guess, made by putting other elements into another crystal's structure, and relaxing or resizing it with learned potentials", "slab": {"atoms": 57, "thickness_A": 15.7, "surface_cell": {"a": 6.79, "b": 7.37, "gamma": 105.7}}}, "values": {"mean_surface_energy_J_per_m2": null, "ionisation_energy_eV": null, "electron_affinity_eV": null}, "ground_state": {"method": "r²SCAN+U", "program": "dft", "energy_above_hull_meV_per_atom": 8, "magnetic_order": "ferrimagnetic", "kind_of_order_is_decided_in_this_method": false}, "notes_on_the_results": {"notes": ["Those differ slightly, which adds to the error of any difference between the runs, and can by itself fail a check.", "As cut, the slab has an electric field inside, from a polar cut or from charge that passes between its sides, and it wasn't relaxed. Another termination of this face needn't have one. Such a field tilts a slab's levels, and makes its energy depend on its thickness. So its figures are unreliable, and none is given as a value.", "The remaining notes are on the crystal's structure and ground state.", "The magnetic order is undecided, since the lowest states are too close to rank with confidence."], "on_the_method": {"known_error": "None applies, since it gives no value."}}, "run_times": {"this_property": ["The learned potential PET-OMat, first guess at the structure, which DFT may not use (19 atoms): 20 s on 4 vCPUs (AMD EPYC).", "The learned potential PET-OMat, screening and relaxations of candidate slabs, 5 runs (at most 96 atoms): from 68 s (1 face) to 5.5 min (14 faces) on 16 vCPUs, summing to 16 min.", "r²SCAN+U single point, 17 runs (spin-polarised): from 25 s (19 atoms, 60 k-points) to 17 min (57 atoms, 64 k-points, cell with vacuum) on 16 vCPUs, summing to 83 min.", "r²SCAN+U single point, 4 runs (19 atoms, spin-polarised): from 47 s to 57 s (both of those: 48 k-points) on 4 vCPUs (AMD EPYC), summing to 3.6 min.", "r²SCAN+U single point, 3 runs (114 atoms, spin-polarised, cell with vacuum): from 15 min (40 k-points) to 81 min (32 k-points) on 32 vCPUs, summing to 1.9 h.", "r²SCAN+U single point, out of memory, 2 runs (spin-polarised, cell with vacuum): 10 s (114 atoms, 6 k-points) and 23 s (95 atoms, 56 k-points) on 32 vCPUs (AMD EPYC).", "r²SCAN+U single point, with its SCF unconverged (114 atoms, 6 k-points, spin-polarised, cell with vacuum): 3.4 h on 32 vCPUs (AMD EPYC).", "r²SCAN+U single point (114 atoms, 6 k-points, spin-polarised, cell with vacuum): 26 min on 32 vCPUs (AMD EPYC).", "r²SCAN+U relaxation in a fixed cell, 6 runs (spin-polarised): from 51 s (19 atoms, 60 k-points, 7 steps) to 5.0 min (76 atoms, 6 k-points, cell with vacuum, 6 steps) on 16 vCPUs (AMD EPYC), summing to 15 min.", "r²SCAN+U relaxation in a fixed cell (114 atoms, 15 k-points, spin-polarised, cell with vacuum, 7 steps): 15 min on 32 vCPUs (AMD EPYC).", "r²SCAN+U relaxation in a fixed cell (114 atoms, 6 k-points, spin-polarised, cell with vacuum, 18 steps): 2.9 h on 32 vCPUs (AMD EPYC).", "r²SCAN+U single point with band energies (114 atoms, 32 k-points, bands at 17 k-points, spin-polarised, cell with vacuum): 16 min on 32 vCPUs (AMD EPYC).", "r²SCAN+U single point with band energies (57 atoms, 12 k-points, bands at 29 k-points, spin-polarised, cell with vacuum): 3.1 min on 16 vCPUs (AMD EPYC).", "r²SCAN+U single point with band energies (19 atoms, 30 k-points, bands at 1 k-point, spin-polarised): 44 s on 4 vCPUs (AMD EPYC).", "HSE06 single point with band energies (19 atoms, 30 k-points, bands at 2 k-points, spin-polarised): 77 s on 16 vCPUs (AMD EPYC).", "HSE06 single point (38 atoms, 6 k-points, spin-polarised, cell with vacuum): 48 min on 16 vCPUs (AMD EPYC).", "Together these used 337 vCPU-hours.", "These runs were for 6 cuts of its faces together."]}}